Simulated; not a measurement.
{"series": "β-Hydride elimination from O2CH in MCl3(O2CH), in the gas", "what_changes": "the central atom, M", "about": "These values are gathered from the members' own records, and the series may have further members that aren't given here. A pair of members is compared in the methods that have both. The methods disagree on it if two put it in opposite orders, each by more than any stated margin, and it's otherwise too close to tell if one is within that margin. Signs are counted likewise. A percentage is null where the mean size is within the margin. Agreement between methods doesn't show that they're right.", "quantities": [{"quantity": "the reaction's enthalpy at 298 K, in kJ/mol", "methods_and_checks": ["Single points, in Gaussian bases, on PBE0-D3(BJ) structures, with shared vibrational and spin–orbit terms. CCSD(T) is in a triple-zeta basis, with MP2's correction to quadruple zeta. A member may never have been made. The check that follows covers only the members that are marked as within it. On 16 measured enthalpies of reductive elimination (of H2, CH4, SiH4 or a halogen, mostly from groups 13 and 14), ωB97M-V is off by a mean of 11 kJ/mol (3.7%), and passes the marks that were set beforehand."], "members": [{"member": "TiCl3(O2CH)", "ωB97M-V": 121.0, "PBE0-D3(BJ)": 130.8, "r²SCAN-D4": 139.0, "ωB97M(2)": 131.7, "CCSD(T)": 132.9}, {"member": "ZrCl3(O2CH)", "ωB97M-V": 177.5, "PBE0-D3(BJ)": 176.6, "r²SCAN-D4": 177.8, "ωB97M(2)": 177.9, "CCSD(T)": 179.5}, {"member": "HfCl3(O2CH)", "ωB97M-V": 176.7, "PBE0-D3(BJ)": 174.6, "r²SCAN-D4": 175.0, "ωB97M(2)": 177.7, "CCSD(T)": 185.2}, {"member": "SiCl3(O2CH)", "ωB97M-V": 62.8, "PBE0-D3(BJ)": 57.4, "r²SCAN-D4": 55.0, "ωB97M(2)": 56.3, "CCSD(T)": 60.6}, {"member": "GeCl3(O2CH)", "ωB97M-V": -0.3, "PBE0-D3(BJ)": -2.9, "r²SCAN-D4": -5.2, "ωB97M(2)": -2.2, "CCSD(T)": -0.6}, {"member": "SnCl3(O2CH)", "ωB97M-V": 18.0, "PBE0-D3(BJ)": 15.4, "r²SCAN-D4": 20.4, "ωB97M(2)": 17.4, "CCSD(T)": 17.2}], "agreement": {"margin": 4.0, "all methods": {"on_each_member's_sign": {"agree": 5, "disagree": 0, "too_close_to_tell": 1}, "on_each_pair's_order": {"agree": 14, "disagree": 0, "too_close_to_tell": 1}}, "PBE0-D3(BJ) against ωB97M-V": {"on_each_member's_sign": {"agree": 5, "disagree": 0, "too_close_to_tell": 1}, "on_each_pair's_order": {"agree": 14, "disagree": 0, "too_close_to_tell": 1}, "mean_difference": -0.633, "mean_absolute_difference_as_percent_of_the_mean_size": 4.2, "mean_absolute_difference_in_changes_between_members_as_percent_of_their_mean_size": 5.7}, "r²SCAN-D4 against ωB97M-V": {"on_each_member's_sign": {"agree": 5, "disagree": 0, "too_close_to_tell": 1}, "on_each_pair's_order": {"agree": 14, "disagree": 0, "too_close_to_tell": 1}, "mean_difference": 1.05, "mean_absolute_difference_as_percent_of_the_mean_size": 6.3, "mean_absolute_difference_in_changes_between_members_as_percent_of_their_mean_size": 10.7}, "ωB97M(2) against ωB97M-V": {"on_each_member's_sign": {"agree": 5, "disagree": 0, "too_close_to_tell": 1}, "on_each_pair's_order": {"agree": 14, "disagree": 0, "too_close_to_tell": 1}, "mean_difference": 0.517, "mean_absolute_difference_as_percent_of_the_mean_size": 3.8, "mean_absolute_difference_in_changes_between_members_as_percent_of_their_mean_size": 6.7}, "CCSD(T) against ωB97M-V": {"on_each_member's_sign": {"agree": 5, "disagree": 0, "too_close_to_tell": 1}, "on_each_pair's_order": {"agree": 14, "disagree": 0, "too_close_to_tell": 1}, "mean_difference": 3.18, "mean_absolute_difference_as_percent_of_the_mean_size": 4.6, "mean_absolute_difference_in_changes_between_members_as_percent_of_their_mean_size": 7.1}}}, {"quantity": "the saddle point's enthalpy over the separate reactants at 298 K, in kJ/mol", "methods_and_checks": ["Single points, in Gaussian bases, on PBE0-D3(BJ) structures, with shared vibrational and spin–orbit terms. CCSD(T) is in a triple-zeta basis, with MP2's correction to quadruple zeta. A member may never have been made. The check that follows covers only the members that are marked as within it. A check on 9 measured activation energies (of β-hydride elimination from alkyls of B, Al and Ga, and of the decay of SiH4, Si2H6 and GeH4) missed its marks, as only 5 gave a saddle in PBE0. With ωB97M-V added for such saddles, 9 of the same cases give one, and ωB97M-V is off by a mean of 10 kJ/mol (6.3%), and most on Si2H6, whose saddle lies under its products. Its changes between like molecules are 83% off, and too few are clear for a verdict."], "members": [{"member": "TiCl3(O2CH)", "ωB97M-V": 149.4, "PBE0-D3(BJ)": 147.1, "r²SCAN-D4": 146.5, "ωB97M(2)": 153.0, "CCSD(T)": 156.8}, {"member": "ZrCl3(O2CH)", "note": "In enthalpy the saddle lies below the separate products, so parting those takes more than this barrier.", "ωB97M-V": 173.6, "PBE0-D3(BJ)": 168.2, "r²SCAN-D4": 163.6, "ωB97M(2)": 174.0, "CCSD(T)": 177.4}, {"member": "HfCl3(O2CH)", "ωB97M-V": 177.1, "PBE0-D3(BJ)": 171.0, "r²SCAN-D4": 166.0, "ωB97M(2)": 176.9, "CCSD(T)": 185.2}, {"member": "SiCl3(O2CH)", "ωB97M-V": 239.2, "PBE0-D3(BJ)": 221.0, "r²SCAN-D4": 214.3, "ωB97M(2)": 240.2, "CCSD(T)": 245.6}, {"member": "GeCl3(O2CH)", "ωB97M-V": 207.1, "PBE0-D3(BJ)": 187.4, "r²SCAN-D4": 176.0, "ωB97M(2)": 208.5, "CCSD(T)": 211.6}, {"member": "SnCl3(O2CH)", "ωB97M-V": 178.0, "PBE0-D3(BJ)": 160.1, "r²SCAN-D4": 152.8, "ωB97M(2)": 179.2, "CCSD(T)": 179.3}], "agreement": {"margin": 4.0, "all methods": {"on_each_member's_sign": {"agree": 6, "disagree": 0}, "on_each_pair's_order": {"agree": 12, "disagree": 1, "too_close_to_tell": 2}}, "PBE0-D3(BJ) against ωB97M-V": {"on_each_member's_sign": {"agree": 6, "disagree": 0}, "on_each_pair's_order": {"agree": 12, "disagree": 1, "too_close_to_tell": 2}, "mean_difference": -11.6, "mean_absolute_difference_as_percent_of_the_mean_size": 6.2, "mean_absolute_difference_in_changes_between_members_as_percent_of_their_mean_size": 24.9}, "r²SCAN-D4 against ωB97M-V": {"on_each_member's_sign": {"agree": 6, "disagree": 0}, "on_each_pair's_order": {"agree": 12, "disagree": 1, "too_close_to_tell": 2}, "mean_difference": -17.5, "mean_absolute_difference_as_percent_of_the_mean_size": 9.4, "mean_absolute_difference_in_changes_between_members_as_percent_of_their_mean_size": 36.4}, "ωB97M(2) against ωB97M-V": {"on_each_member's_sign": {"agree": 6, "disagree": 0}, "on_each_pair's_order": {"agree": 13, "disagree": 0, "too_close_to_tell": 2}, "mean_difference": 1.23, "mean_absolute_difference_as_percent_of_the_mean_size": 0.7, "mean_absolute_difference_in_changes_between_members_as_percent_of_their_mean_size": 4.0}, "CCSD(T) against ωB97M-V": {"on_each_member's_sign": {"agree": 6, "disagree": 0}, "on_each_pair's_order": {"agree": 12, "disagree": 0, "too_close_to_tell": 3}, "mean_difference": 5.25, "mean_absolute_difference_as_percent_of_the_mean_size": 2.8, "mean_absolute_difference_in_changes_between_members_as_percent_of_their_mean_size": 8.5}}}]}